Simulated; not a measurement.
{"formula": "MnIr3", "space_group": "I4/mmm", "property": "Bader charges", "method": {"name": "r²SCAN, with Bader's analysis of the density", "program": "our DFT code", "known_error": "In our tests on over 100 crystals, our DFT code's and VASP's mean charges of an element differed by 0.01 e in the median, and by about 0.3 e at most, in perchlorates, where our DFT code's match a calculation with all the electrons."}, "notes": ["A Bader charge is not an oxidation state: in a salt it's usually smaller, and in an alloy it also counts how the atoms share the space.", "Our own script averages the atoms' charges, and gives any maximum of the density on a bond between two like atoms of a non-metal or metalloid to those atoms.", "Electrons between the atoms, as in an electride, count as an atom's unless the density has a maximum there.", "The values leave out spin–orbit coupling.", "The remaining notes are on the crystal's structure and ground state.", "r²SCAN can give a metal moments that are too large, or that the real one lacks, and can choose the wrong order."], "structure": {"cell": {"a": 3.809, "c": 15.359}, "sites": [["Mn", "4e", 0, 0, 0.1237], ["Ir", "4c", 0, 0.5, 0], ["Ir", "4d", 0, 0.5, 0.25], ["Ir", "4e", 0, 0, 0.3744]], "relaxed_in": "r²SCAN", "starting_structure": "a calculated one from the Alexandria database"}, "values": {"mean_charges_e": {"Mn": 1.01, "Ir": -0.34}, "mean_basin_volumes_Å3": {"Mn": 9.0, "Ir": 15.6}}, "ground_state": {"method": "r²SCAN", "program": "our DFT code", "energy_above_hull_meV_per_atom": 12, "magnetic_order": "antiferromagnetic"}, "run_times": {"this_property": ["Our DFT code, r²SCAN single point with Bader charges (8 atoms, 800 k-points, spin-polarised): 2.0 min on 4 vCPUs (AMD EPYC)."]}}